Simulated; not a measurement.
{"material": "amorphous Sb₄₅Ge₂₅Te₁₆Se₁₄", "family": "selector and phase-change alloys", "design": {"base": "Sb", "second": "Se", "second_percent": 14, "third": "Ge", "third_percent": 25, "fourth": "Te", "fourth_percent": 16}, "nominal_atomic_percent": {"Ge": 25.0, "Sb": 45.0, "Se": 14.0, "Te": 16.0}, "method": "One cell of this glass, which learned potentials quenched from the melt and DFT then relaxed. One cell's values scatter about the glass's. The melts were cooled under a load, which was chosen to bring six trial glasses near their measured densities. So fast a quench leaves more disorder than a real glass has, and the composition may really crystallise or unmix. VASP then calculated the cells in r²SCAN+rVV10 at one k-point, without spin. A cell counts as relaxed if no force is over 0.15 eV/Å. A learned potential proposes how the ions follow a strain or a field, and directions in which it slides are pinned. That can leave one cell's modulus a fifth too high. The moduli are Voigt's averages, an upper bound. Neighbours are counted within 0.4 Å of the sum of their covalent radii but not across four-membered rings, and their means are over the atoms. The mean bond length averages each kind of bond's median. The formation energy is from the elements' crystals and molecules, whose runs had their own cutoff and k-meshes, with no correction. The electrons' responses are plain r²SCAN's. The spectrum is of independent electrons on a finer mesh, with the empty bands raised by HSE06's shift. Tauc's line is fitted where α is 100,000 to 400,000 per cm. The index is at 1550 nm, from that spectrum alone. The index leaves out the defects' absorption, below the Tauc gap or under 0.25 eV in r²SCAN. A nearly gapless cell's index can be a fifth from the others'.", "check_against_measurements": {"summary": "Against measurements on chalcogenide films and glasses, this method's mean error, and its root-mean-square error in a change, were: density 3% low and 4% (32 cases, and 1 with no value); Young's modulus 14% low and 20% (32 cases); index 7% high and 11% (18 cases); dielectric constant κ 4% high and 24% (8 cases, and 2 with no value); Tauc gap 22% low and 29% (27 cases). Over amorphous materials of all sorts, they were 1% high and 2% for 50 bond lengths, and 1% high and 13% for 53 coordination numbers. Between like materials the Tauc gap did no better than predicting no change. There were too few cases to judge dielectric constant κ. No formation energy or thermal conductivity was compared.", "properties": {"density": {"bar": "met", "least_change_taken_as_resolved": "10%"}, "Young's modulus": {"bar": "missed, with an error in a change of 20%, against a bar of 13% and 44% for predicting no change", "least_change_taken_as_resolved": "22%"}, "refractive index": {"bar": "missed, with an error in a change of 11%, against a bar of 3.5% and 22% for predicting no change", "least_change_taken_as_resolved": "13%"}, "mean bond length": {"bar": "missed, with an error in a change of 2.7% among films, against a bar of 2% and 22% for predicting no change", "least_change_taken_as_resolved": "4%"}, "mean coordination number": {"bar": "missed, with an error in a change of 13% (15% among films), against a bar of 10% and 69% for predicting no change", "least_change_taken_as_resolved": "17%"}}, "failed": {"Tauc gap, between like materials": "an error in a change of 29%, against a bar of 9% and 24% for predicting no change"}}, "atoms_in_the_cell": {"Ge": 25, "Sb": 44, "Se": 14, "Te": 16}, "density_g_per_cm3": 5.731, "youngs_modulus_gpa": 35.842, "mean_coordination": 3.03, "mean_bond_length_angstrom": 2.731, "formation_energy_ev_per_atom": 0.036, "refractive_index": 5.287, "tauc_gap_ev": 0.489, "bulk_modulus_gpa": 27.634, "shear_modulus_gpa": 13.959, "electronic_dielectric_constant": 23.255, "hse06_gap_between_levels_at_gamma_ev": 0.692, "failures": [], "structure_from_the_learned_potential": {"cubic_cell_side_angstrom": 14.313, "positions_angstrom": {"Ge": [[12.062, 3.977, 1.671], [8.44, 3.025, 3.284], [3.411, 10.495, 9.766], [13.001, 7.556, 8.58], [8.973, 5.057, 7.416], [9.718, 0.672, 7.405], [2.909, 13.03, 12.845], [11.309, 8.87, 11.492], [2.913, 4.224, 10.859], [6.123, 2.62, 6.041], [7.58, 12.15, 6.1], [0.507, 5.819, 8.439], [3.845, 6.286, 12.194], [9.631, 4.433, 1.678], [1.252, 11.992, 4.088], [8.489, 0.491, 11.113], [0.274, 11.025, 13.834], [6.106, 2.91, 2.483], [10.439, 0.802, 9.708], [7.462, 12.642, 10.585], [3.87, 0.435, 8.571], [11.338, 4.188, 7.734], [1.266, 4.499, 0.003], [7.835, 4.258, 5.319], [9.92, 12.739, 6.466]], "Sb": [[13.907, 9.866, 9.617], [8.135, 9.881, 13.354], [4.602, 6.309, 6.655], [6.173, 1.799, 0.066], [9.335, 11.102, 1.416], [6.638, 11.143, 2.481], [4.899, 5.286, 2.424], [2.872, 6.95, 8.836], [8.959, 10.413, 10.419], [13.693, 2.591, 11.1], [7.084, 8.181, 9.822], [13.829, 11.697, 6.28], [13.379, 4.803, 3.814], [2.435, 3.018, 5.478], [4.223, 3.546, 7.644], [1.875, 9.434, 7.918], [9.324, 0.497, 3.034], [0.902, 1.705, 8.778], [8.483, 6.914, 1.871], [2.827, 5.666, 4.469], [12.362, 8.509, 1.132], [7.955, 13.9, 0.598], [10.23, 8.87, 3.068], [7.204, 9.743, 4.956], [8.505, 6.18, 11.399], [6.92, 13.606, 4.008], [0.14, 7.18, 2.645], [11.713, 12.682, 4.477], [6.121, 12.938, 8.237], [13.356, 14.264, 7.497], [12.901, 1.06, 4.869], [6.812, 6.455, 4.183], [4.366, 9.552, 5.687], [4.805, 1.258, 4.118], [3.36, 11.529, 2.297], [14.271, 3.685, 6.932], [11.044, 3.275, 10.294], [11.801, 8.384, 6.287], [10.117, 0.376, 13.216], [12.097, 13.08, 10.221], [6.066, 8.27, 0.249], [6.624, 2.477, 11.304], [10.959, 11.164, 8.332], [0.879, 0.951, 1.24]], "Se": [[11.481, 6.731, 10.238], [1.47, 3.433, 2.134], [4.52, 1.009, 10.88], [1.065, 0.149, 3.793], [5.405, 10.412, 8.406], [0.47, 5.04, 10.788], [13.372, 10.899, 1.566], [10.631, 2.403, 6.068], [9.991, 7.798, 13.281], [2.493, 2.986, 12.961], [7.361, 1.26, 7.683], [2.659, 10.677, 14.092], [0.271, 13.255, 13.105], [10.808, 12.184, 12.4]], "Te": [[11.014, 6.004, 4.866], [6.284, 5.653, 13.274], [0.159, 8.519, 5.099], [6.016, 12.091, 12.651], [2.427, 6.811, 0.039], [14.126, 8.824, 12.351], [7.039, 4.614, 9.266], [4.685, 8.804, 11.879], [8.782, 7.68, 7.385], [3.489, 8.782, 3.068], [13.022, 4.998, 13.792], [12.212, 1.398, 1.538], [3.821, 0.075, 0.892], [8.946, 3.303, 13.768], [3.642, 12.321, 5.417], [2.266, 12.875, 9.649]]}}, "structure_relaxed_by_dft": {"cubic_cell_side_angstrom": 14.407, "positions_angstrom": {"Ge": [[12.142, 3.991, 1.704], [8.511, 3.067, 3.328], [3.125, 10.9, 10.259], [12.967, 7.658, 8.675], [9.01, 5.05, 7.534], [9.728, 0.667, 7.435], [3.011, 12.77, 12.706], [11.393, 8.825, 11.657], [2.846, 4.293, 10.784], [6.211, 2.62, 6.053], [7.557, 12.249, 6.25], [0.424, 5.986, 8.504], [3.91, 6.239, 12.222], [9.699, 4.497, 1.732], [1.246, 12.193, 4.154], [8.553, 0.469, 11.233], [0.453, 10.834, 13.887], [6.163, 2.938, 2.538], [10.479, 0.725, 9.743], [7.616, 12.631, 10.746], [4.018, 0.516, 8.509], [11.412, 4.223, 7.844], [1.27, 4.409, 14.305], [7.95, 4.266, 5.392], [9.961, 12.806, 6.489]], "Sb": [[13.874, 9.917, 9.882], [8.169, 9.905, 13.47], [4.55, 6.412, 6.682], [6.397, 1.954, 0.047], [9.309, 11.126, 1.459], [6.609, 11.302, 2.59], [4.967, 5.332, 2.51], [2.797, 7.101, 8.906], [9.103, 10.326, 10.496], [13.803, 2.576, 11.08], [7.127, 8.278, 9.81], [13.93, 11.889, 6.304], [13.549, 4.938, 3.787], [2.39, 3.113, 5.491], [4.26, 3.597, 7.605], [1.776, 9.688, 8.196], [9.493, 0.572, 3.081], [0.961, 1.884, 8.723], [8.509, 6.954, 1.926], [2.809, 5.752, 4.44], [12.369, 8.506, 1.102], [8.015, 14.078, 0.695], [10.301, 8.909, 3.077], [7.111, 9.869, 5.088], [8.499, 6.194, 11.382], [7.044, 13.74, 4.095], [0.131, 7.347, 2.604], [11.82, 12.867, 4.513], [6.14, 12.971, 8.466], [13.52, 0.076, 7.481], [12.981, 1.188, 4.857], [6.883, 6.485, 4.323], [4.289, 9.681, 5.844], [4.88, 1.208, 4.142], [3.379, 11.686, 2.403], [14.364, 3.882, 6.918], [11.113, 3.196, 10.35], [11.876, 8.395, 6.263], [10.203, 0.427, 13.36], [12.132, 13.087, 10.266], [6.072, 8.221, 0.148], [6.691, 2.515, 11.3], [10.941, 11.174, 8.364], [1.03, 0.841, 1.157]], "Se": [[11.436, 6.756, 10.287], [1.544, 3.312, 2.004], [4.583, 1.038, 10.873], [1.11, 0.244, 3.773], [5.151, 10.587, 8.77], [0.381, 5.094, 10.842], [13.403, 10.909, 1.376], [10.714, 2.425, 6.155], [9.923, 7.698, 13.339], [2.463, 2.946, 12.851], [7.401, 1.286, 7.765], [2.82, 10.57, 0.015], [0.428, 12.927, 12.87], [11.0, 12.364, 12.56]], "Te": [[11.166, 6.009, 4.863], [6.34, 5.618, 13.311], [0.204, 8.502, 5.174], [6.15, 12.069, 12.824], [2.499, 6.688, 0.044], [0.407, 8.704, 12.287], [6.919, 4.729, 9.247], [4.747, 8.749, 11.932], [8.873, 7.693, 7.381], [3.613, 8.925, 3.177], [13.102, 4.945, 13.873], [12.272, 1.412, 1.544], [3.798, 0.013, 0.629], [9.02, 3.38, 13.888], [3.494, 12.464, 5.697], [2.168, 13.34, 9.583]]}}, "run_times": ["melt and quench on a learned NEP in LAMMPS, and an anneal on PET-MAD-S 1.6, 6 runs (99 to 101 atoms): 1,115 to 1,563 s each on 4 vCPUs (AMD EPYC).", "r²SCAN+rVV10 relaxation in VASP, 6 runs (99 to 101 atoms): 308 to 3,507 s each on 16 vCPUs (AMD EPYC, Intel Xeon).", "r²SCAN response to a field in VASP (99 atoms): 6,851 s on 16 vCPUs (AMD EPYC).", "r²SCAN+rVV10 force constants in VASP (99 atoms): 702 s on 16 vCPUs (AMD EPYC).", "r²SCAN+rVV10 elastic constants in VASP, 6 runs (99 to 101 atoms): 770 to 1,296 s each on 16 vCPUs (AMD EPYC, Intel Xeon).", "HSE06 levels in VASP, 4 runs (99 to 101 atoms): 141 to 212 s each on 16 vCPUs (AMD EPYC, Intel Xeon).", "r²SCAN optical spectrum in VASP, 4 runs (99 to 101 atoms): 391 to 794 s each on 16 vCPUs (AMD EPYC, Intel Xeon).", "r²SCAN response to a field in VASP, with no result, 3 runs: 79 to 6,250 s each on 16 vCPUs (AMD EPYC, Intel Xeon)."]}